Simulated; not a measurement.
{"fragment": "CH3CHOH", "formula": "C2H5O", "face": "Cu(111)", "about": "Part of a network of reactions for the thermal atomic layer deposition of Cu on itself. The slab was cut from the crystal at rev-vdW-DF2's lattice (a = 3.608 Å), and is 6.2 Å thick, with its lowest 50% of atoms held. In rev-vdW-DF2's tests of this slab with Cl, CO and an adatom, a finer k-mesh than the energies' moved an energy of adsorption by up to 0.02 eV (1.4%), a wider cell (where the site was the same) by 0.03 eV (2.2%), and more held layers by 0.04 eV (3.0%), where the percentages are of those energies' mean size.", "method": "Plane-wave PAW DFT. rev-vdW-DF2 made the structures and vibrations, from starts that learned potentials proposed, and r²SCAN+rVV10, optB88-vdW and RPBE are single points on those structures. optB88-vdW is close kin to rev-vdW-DF2, so their agreement shows little, and RPBE has no dispersion, so it binds large fragments too weakly. A star marks what is adsorbed. Each fragment is alone in its cell on a clean face, where a film that grows is crowded and rough. Energies are electronic, with no zero-point energy unless they say so. The slab is Cu64, with its lowest 32 atoms held, in a cell of 0.90 nm² by 22.5 Å, with a dipole correction. Its k-mesh is 2×2 shifted for structures and 4×4 shifted for energies, which are extrapolated from a Gaussian smearing of 0.2 eV. Each energy had a search for lower electronic states. rev-vdW-DF2's also tested for a magnet, and the other methods have spin only where it found one. Free molecules and solids were relaxed in rev-vdW-DF2 too, in cells and meshes of their own, and each method has one cutoff for them and the slab. Atoms count as bonded within 1.22 times the sum of their covalent radii plus 0.1 Å, and hollows of different stacking aren't told apart. Wavenumbers are with the slab held still, so by the reduced mass the stretch of a bond to one of its atoms is too low, by up to about half where that atom is much the lighter.", "search": "The learned potential PET-MAD relaxed 112 starts, which were made by docking it at random sites. It then tried 64 changes to the lowest. Another learned potential relaxed 144 more starts. DFT relaxed 4 of the proposed structures.", "known_errors": ["Against 9 binding energies of H, O and small molecules on Ru, Rh and Ir, derived from measurements, the mean absolute error was 0.33 eV (29% of the mean size) in rev-vdW-DF2, 0.49 (43%) in r²SCAN+rVV10, 0.33 (29%) in optB88-vdW and 0.29 (25%) in RPBE. In rev-vdW-DF2, all of them were too strong. RPBE's error is mostly that of NH₃ and two alkanes, which it binds too weakly or not at all. In rev-vdW-DF2, 7 differences between them of over 0.2 eV (0.61 on average) were 25% off, and 100% had the right sign. So rev-vdW-DF2 missed our pass mark (0.2 eV and 25%, with differences under 50% off and 85% right in sign). Trends between faces are barely tested. No measured case had a halogen, a precursor or a large ligand, or was on Mo or a compound.", "A random 75 early fragments were searched again, about three times as hard and from another seed. In rev-vdW-DF2 that found a state over 0.1 eV lower (3% of a mean formation energy) in 6 of them, by at most 0.8 eV. The larger ones among them had had about 50 to 65 starts on PET-MAD, where later ones have 112."], "formation_energy_eV": {"reaction": "2 CH4(g) + H2O(g) → CH3CHOH* + 2.5 H2(g)", "rev-vdW-DF2": 2.29, "r²SCAN+rVV10": 2.32, "optB88-vdW": 2.23, "RPBE": 3.32, "range": "1.09 eV, 43% of their mean size (0.09 eV without RPBE)", "signs": "agree"}, "in_rev-vdW-DF2": {"bonded": "C to 1 Cu; O to 1 Cu", "bonds_to_the_slab_Å": {"C5–Cu(s)": [2.03], "O7–Cu(s)": [2.22]}, "own_bonds_Å": {"C1–H2": 1.11, "C1–H3": 1.1, "C1–H4": 1.1, "C1–C5": 1.51, "C5–H6": 1.1, "C5–O7": 1.46, "O7–H8": 0.98}, "bader_charge_e": -0.18, "bader_charges_e": {"C1": 0.02, "H2": 0.0, "H3": -0.0, "H4": 0.02, "C5": 0.24, "H6": 0.02, "O7": -1.03, "H8": 0.54}, "work_function_eV": {"clean": 5.02, "with_it": 4.48}, "d_band_centre_of_the_bonded_atoms_when_clean_eV": -2.44, "largest_move_of_a_slab_atom_Å": 0.15, "wavenumbers_cm-1": "45 73 97 176 203 259 371 447 485 767 909 992 1022 1089 1218 1334 1345 1417 1427 2891 2953 2971 3008 3548", "poses_and_their_eV_above_it_on_the_structures_mesh": [["C to 1 Cu; O to 1 Cu", 0.0], ["C to 1 Cu; O to 1 Cu", 0.04]], "structure_Å": "C1 0.00 0.00 3.05; H2 0.06 0.38 4.09; H3 0.94 -0.53 2.81; H4 -0.81 -0.74 3.00; C5 -0.28 1.14 2.09; H6 -1.22 1.65 2.35; O7 0.73 2.19 2.21; H8 1.60 1.76 2.33; Cu(s) -0.38 0.53 0.15; Cu(s) 0.93 2.77 0.07"}, "run_times": ["a search for a fragment's poses with the learned potential PET-MAD (72 atoms): 388 s on 16 vCPUs (AMD EPYC).", "relaxations with a learned potential, and not DFT (72 atoms): 23 s on one shared H100.", "rev-vdW-DF2 relaxation of a slab, 5 runs (64 to 72 atoms): 33 to 210 s each on 16 vCPUs (AMD EPYC, Intel Xeon).", "rev-vdW-DF2 single point on a slab, with a search for lower electronic states, 3 runs (64 to 72 atoms): 61 to 775 s each on 16 vCPUs (AMD EPYC, Intel Xeon).", "r²SCAN+rVV10 single point on a slab, with a search for lower electronic states, 2 runs (64 to 72 atoms): 156 to 255 s each on 16 vCPUs (AMD EPYC).", "optB88-vdW single point on a slab, with a search for lower electronic states, 2 runs (64 to 72 atoms): 51 to 71 s each on 16 vCPUs (AMD EPYC).", "RPBE single point on a slab, with a search for lower electronic states, 2 runs (64 to 72 atoms): 32 to 42 s each on 16 vCPUs (AMD EPYC).", "rev-vdW-DF2 force constants of an adsorbate by finite differences in the DFT code, 2 runs (72 atoms): 496 to 696 s each on 16 vCPUs (Intel Xeon)."]}